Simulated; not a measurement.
{"formula": "CsRbSnSe2S", "space_group": "C2/m", "property": "spin–orbit splittings at the band edges", "method": {"name": "r²SCAN with spin–orbit coupling", "program": "dft", "known_error": "In our tests on 11 semiconductors with no atom heavier than tellurium, r²SCAN's split-off energies were typically 5% under the measured ones (in Carrier and Wei, arXiv:cond-mat/0403409), while its gaps are usually too narrow, and its spin splittings have had only one test against measurement (Sakano et al., arXiv:1205.3005)."}, "notes": ["The bands, and so the gap, were made self-consistent with spin–orbit coupling, with no atom moved.", "The crystal has an inversion, which with time reversal keeps every level twofold, so no band's spins are split.", "Coordinates of k are in the reciprocal axes of the conventional cell.", "The remaining notes are on the crystal's structure and ground state.", "The gap in r²SCAN+rVV10 is typically 20 to 30% too narrow, by our tests."], "structure": {"cell": {"a": 14.532, "b": 7.228, "c": 10.459, "beta": 127.46}, "sites": [["Cs", "4i", 0.2021, 0, 0.8255], ["Rb", "4i", 0.4176, 0, 0.645], ["Sn", "4i", 0.1237, 0, 0.1922], ["Se", "4i", 0.1157, 0, 0.4208], ["Se", "4i", 0.3144, 0, 0.2473], ["S", "4g", 0, 0.2517, 0]], "relaxed_in": "r²SCAN+rVV10", "starting_structure": "a calculated one from the Open Quantum Materials Database"}, "values": {"r²SCAN_gap_without_the_coupling_eV": 2.39, "r²SCAN_gap_with_the_coupling_eV": 2.35, "valence_top_at": "zone-boundary point k = (0, 0, 0.5)", "conduction_bottom_at": "Γ", "valence_spin_splitting_meV": 0, "valence_spin_splitting_coefficient_α_eV_Å": 0, "conduction_spin_splitting_meV": 0, "conduction_spin_splitting_coefficient_α_eV_Å": 0}, "ground_state": {"method": "r²SCAN+rVV10", "program": "dft", "energy_above_hull_meV_per_atom": 0, "magnetic_order": "none"}, "notes_on_the_results": {"notes": ["Without the coupling, neither edge is a threefold level that lies clear of the other bands, so no split-off energy is given."]}, "run_times": {"this_property": ["r²SCAN single point, 2 runs (12 atoms): 14 s (24 k-points) and 36 s (96 k-points) on 4 vCPUs (Intel Xeon).", "r²SCAN single point with band energies (12 atoms, 24 k-points, bands at 72 k-points): 11 s on 16 vCPUs (AMD EPYC).", "r²SCAN single point with band energies, 2 runs (12 atoms, 24 k-points): 13 s (bands at 11 k-points) and 27 s (bands at 27 k-points) on 4 vCPUs (Intel Xeon).", "r²SCAN+SOC single point with band energies (12 atoms, 24 k-points, with a search for the band edges over many further k-points): 40 s on 16 vCPUs (Intel Xeon).", "Together these used 20 vCPU-minutes."]}}